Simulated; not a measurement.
{"formula": "Rb2KPdF6", "space_group": "I4/m", "property": "magnetic ground state among collinear orders", "method": {"name": "r²SCAN", "program": "dft", "known_error": "On insulators without a U in our tests, it told rightly whether a magnet has a net moment or is an antiferromagnet in 124 of 135, missed measured ordered moments by 0.4 μB on average, and gave an order to 9 of 22 that really have none. Its competing phases and elements may have used any of our builds. Put on one zero, their energies agreed within 0.13 meV per atom in nine of ten, but about one magnetic run in fifty ended in another state."}, "notes": ["The moments are spins alone, and a site's is that within a sphere whose radius is about 0.4 of its atom's shortest bond.", "A label such as F1 counts that element's sites, in the structure's order."], "caution": "Some of these results are doubtful; see the notes after them.", "values": {"magnetic_order": "antiferromagnetic", "kind_of_order_is_decided_in_this_method": true, "net_moment_μB_per_formula_unit": 0.0, "site_moments_μB": {"Pd": [0.61, -0.61], "F1": [0.12, -0.12]}, "list_of_orders": [{"order": "the ground state's order (spins opposed in half of the Pd–Pd pairs at 6.16 Å and half at 6.42 Å)", "energy_meV_per_magnetic_atom": -0.6}, {"order": "spins opposed in all of the Pd–Pd pairs at 6.16 Å and half at 6.42 Å", "energy_meV_per_magnetic_atom": 0.0}, {"order": "spins opposed in none of the Pd–Pd pairs at 6.16 Å and all at 6.42 Å", "energy_meV_per_magnetic_atom": 0.0}, {"order": "parallel spins", "energy_meV_per_magnetic_atom": 0}]}, "structure": {"cell": {"a": 6.156, "c": 9.451}, "sites": [["Rb", "4d", 0, 0.5, 0.25], ["K", "2a", 0, 0, 0], ["Pd", "2b", 0, 0, 0.5], ["F", "4e", 0, 0, 0.2681], ["F", "8h", 0.2213, 0.3458, 0]], "relaxed_in": "r²SCAN", "starting_structure": "a calculated one from the Alexandria database"}, "ground_state": {"method": "r²SCAN", "program": "dft", "energy_above_hull_meV_per_atom": 0}, "notes_on_the_results": {"notes": ["By their coarse meshes of k-points, the list's energies can be several meV off.", "The lowest orders that were compared lie within 1 meV per magnetic atom of each other, so in this method the crystal would order only below about 10 K, if at all, unless other pairs of spins couple more strongly.", "Spins are opposed in half of the Pd–Pd pairs at 6.16 Å and in half at 6.42 Å. The spins form alternating (101) layers, 5.2 Å apart. With its spins parallel, the net moment is 1.00 μB per formula unit, which counts the spin outside the spheres too.", "This is the lowest state found from five collinear starts. The list's distances and energies, per Pd, are from rougher runs with fewer k-points, on the structure relaxed from parallel spins. With the full k-points, and relaxed only where that promised a gain, this state lies 0.6 meV per Pd below parallel spins. Relaxing this order promised next to no gain, so its structure is the one to which the parallel start relaxed. The list leaves out the state without moments, which lies at +407.", "Without a U, the gap in r²SCAN of a compound with moments on an open d shell can be several times too narrow."]}}